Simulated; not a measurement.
{"material": "amorphous La₀.₇Zr₀.₃O₁.₆₅ on 4H-SiC", "family": "amorphous insulators on GaN and silicon carbide", "design": {"channel": "4H-SiC", "host": "La", "guest": "Zr", "share": 0.3, "nitrogen": 0}, "what": "one periodic stack of partly crystallised La₀.₇Zr₀.₃O₁.₆₅ and 4H-SiC(0001), with two interfaces", "formula": "La24Zr10C120H24O68Si120", "method": "Quenched from the melt with the learned potential PET-MAD, and partly relaxed in r²SCAN with the channel's inner planes held. The barriers use this stack's line-up, HSE06 edges for the channel, and dielectric-dependent PBE0 edges for the vibrating glass. The channel is two mirrored halves, whose backs are capped with hydrogen and face each other across a gap.", "check_against_measurements": {"summary": "Barriers for holes were compared with 18 photoemission values from three groups, mostly of simple oxides on GaN. A change of insulator within one group's values was 0.63 eV off, against 1.03 eV for predicting no change, but among the metal oxides alone it was hardly better than predicting no change. Barriers for electrons failed the same check (1.6 eV off, no better than no change), and oxynitrides, the interface's own dipole and the other properties are unchecked.", "properties": {"barrier for holes": {"bar": "missed, with an error in a change of 0.63 eV, where 0.5 was allowed and predicting no change gives 1.03", "least_change_taken_as_resolved": "0.65 eV"}}, "failed": {"barrier for electrons": "an error in a change of 1.63 eV, against a bar of 0.50 and 1.60 for predicting no change"}}, "known_limit": "Against 12 measured cases on GaN and SiC, ten of this method's conduction edges were within about 0.8 eV, as often high as low. MgO's was about 3 eV too low, and that of an oxide of Al and Ti 1.5 eV too high. So a change in the barrier for electrons between insulators was no better than predicting none.", "caveats": ["By our own rule, a cell is partly crystallised if its cations' strongest Bragg peak is over half a perfect crystal's. Glassy ones have 0.15 to 0.4 of it, and some lie between.", "The hybrid's gaps of these glasses can miss those of real films by about 2 eV either way. Silica's is 9.9 eV against a measured 8.9 (Afanas'ev and Stesmans, 2000), and MgO's barriers on GaN are 2.3 eV for holes and 0.1 for electrons, against a measured 1.2 and 2.8 (Supardan and colleagues, 2019)."], "caution": "Some of these results are doubtful; see the notes after them.", "quench_ps": 13.8, "partly_crystallised": true, "strongest_bragg_peak_of_the_cations": 0.519, "barriers_ev": {"electrons": -0.233, "holes": 2.562}, "r2scan_gap_at_one_k_point_ev": 1.387, "largest_force_left_ev_angstrom": 0.455, "structure_from_learned_potential": {"lattice_angstrom": [[9.228, 5.328, 0.0], [-9.228, 5.328, 0.0], [0.0, 0.0, 45.95]], "sites_fractional": [["Si", 0.9982, 0.4998, 0.5956], ["Si", 0.1679, 0.8337, 0.596], ["Si", 0.0066, 0.0056, 0.596], ["Si", 0.1663, 0.3375, 0.5973], ["Si", 0.3371, 0.667, 0.5982], ["Si", 0.3346, 0.1742, 0.5959], ["Si", 0.4998, 0.5024, 0.5955], ["Si", 0.6728, 0.8372, 0.5958], ["Si", 0.4964, 0.0034, 0.5971], ["Si", 0.6656, 0.3376, 0.5976], ["Si", 0.8345, 0.668, 0.5966], ["Si", 0.8313, 0.165, 0.5968], ["C", 0.1694, 0.6669, 0.5835], ["C", 0.3314, 0.0028, 0.5828], ["C", 0.1686, 0.1733, 0.5824], ["C", 0.3334, 0.5017, 0.5829], ["C", 0.5017, 0.8364, 0.584], ["C", 0.5019, 0.3375, 0.5823], ["C", 0.6684, 0.6679, 0.5828], ["C", 0.8372, 0.0026, 0.5823], ["C", 0.6651, 0.1691, 0.5839], ["C", 0.8329, 0.5018, 0.5827], ["C", 0.0008, 0.8338, 0.583], ["C", 0.9988, 0.3335, 0.5831], ["Si", 0.1676, 0.6667, 0.5419], ["Si", 0.3329, 0.0005, 0.5417], ["Si", 0.1669, 0.1682, 0.5416], ["Si", 0.333, 0.5001, 0.5417], ["Si", 0.5, 0.8338, 0.5422], ["Si", 0.5004, 0.334, 0.5415], ["Si", 0.6672, 0.6667, 0.5416], ["Si", 0.834, 0.0006, 0.5415], ["Si", 0.6662, 0.1671, 0.5422], ["Si", 0.8328, 0.5001, 0.5416], ["Si", 0.9999, 0.8331, 0.5417], ["Si", 0.9998, 0.333, 0.5418], ["C", 0.1667, 0.5, 0.528], ["C", 0.3333, 0.8333, 0.528], ["C", 0.1667, 1.0, 0.528], ["C", 0.3333, 0.3333, 0.528], ["C", 0.5, 0.6667, 0.528], ["C", 0.5, 0.1667, 0.528], ["C", 0.6667, 0.5, 0.528], ["C", 0.8333, 0.8333, 0.528], ["C", 0.6667, 1.0, 0.528], ["C", 0.8333, 0.3333, 0.528], ["C", 0.0, 0.6667, 0.528], ["C", 0.0, 0.1667, 0.528], ["Si", 0.1667, 0.5, 0.4868], ["Si", 0.3333, 0.8333, 0.4868], ["Si", 0.1667, 1.0, 0.4868], ["Si", 0.3333, 0.3333, 0.4868], ["Si", 0.5, 0.6667, 0.4868], ["Si", 0.5, 0.1667, 0.4868], ["Si", 0.6667, 0.5, 0.4868], ["Si", 0.8333, 0.8333, 0.4868], ["Si", 0.6667, 1.0, 0.4868], ["Si", 0.8333, 0.3333, 0.4868], ["Si", 0.0, 0.6667, 0.4868], ["Si", 0.0, 0.1667, 0.4868], ["C", 0.1667, 0.6667, 0.4731], ["C", 0.3333, 0.0, 0.4731], ["C", 0.1667, 0.1667, 0.4731], ["C", 0.3333, 0.5, 0.4731], ["C", 0.5, 0.8333, 0.4731], ["C", 0.5, 0.3333, 0.4731], ["C", 0.6667, 0.6667, 0.4731], ["C", 0.8333, 0.0, 0.4731], ["C", 0.6667, 0.1667, 0.4731], ["C", 0.8333, 0.5, 0.4731], ["C", 0.0, 0.8333, 0.4731], ["C", 0.0, 0.3333, 0.4731], ["Si", 0.1667, 0.6667, 0.432], ["Si", 0.3333, 0.0, 0.432], ["Si", 0.1667, 0.1667, 0.432], ["Si", 0.3333, 0.5, 0.432], ["Si", 0.5, 0.8333, 0.432], ["Si", 0.5, 0.3333, 0.432], ["Si", 0.6667, 0.6667, 0.432], ["Si", 0.8333, 0.0, 0.432], ["Si", 0.6667, 0.1667, 0.432], ["Si", 0.8333, 0.5, 0.432], ["Si", 0.0, 0.8333, 0.432], ["Si", 0.0, 0.3333, 0.432], ["C", 1.0, 0.5, 0.4184], ["C", 0.1667, 0.8333, 0.4184], ["C", 0.0, 0.0, 0.4184], ["C", 0.1667, 0.3333, 0.4184], ["C", 0.3333, 0.6667, 0.4184], ["C", 0.3333, 0.1667, 0.4184], ["C", 0.5, 0.5, 0.4184], ["C", 0.6667, 0.8333, 0.4184], ["C", 0.5, 1.0, 0.4184], ["C", 0.6667, 0.3333, 0.4184], ["C", 0.8333, 0.6667, 0.4184], ["C", 0.8333, 0.1667, 0.4184], ["Si", 1.0, 0.5, 0.3772], ["Si", 0.1667, 0.8333, 0.3772], ["Si", 0.0, 0.0, 0.3772], ["Si", 0.1667, 0.3333, 0.3772], ["Si", 0.3333, 0.6667, 0.3772], ["Si", 0.3333, 0.1667, 0.3772], ["Si", 0.5, 0.5, 0.3772], ["Si", 0.6667, 0.8333, 0.3772], ["Si", 0.5, 1.0, 0.3772], ["Si", 0.6667, 0.3333, 0.3772], ["Si", 0.8333, 0.6667, 0.3772], ["Si", 0.8333, 0.1667, 0.3772], ["C", 0.1667, 0.6667, 0.3635], ["C", 0.3333, 0.0, 0.3635], ["C", 0.1667, 0.1667, 0.3635], ["C", 0.3333, 0.5, 0.3635], ["C", 0.5, 0.8333, 0.3635], ["C", 0.5, 0.3333, 0.3635], ["C", 0.6667, 0.6667, 0.3635], ["C", 0.8333, 0.0, 0.3635], ["C", 0.6667, 0.1667, 0.3635], ["C", 0.8333, 0.5, 0.3635], ["C", 0.0, 0.8333, 0.3635], ["C", 0.0, 0.3333, 0.3635], ["H", 0.1667, 0.6667, 0.3402], ["H", 0.3333, 0.0, 0.3402], ["H", 0.1667, 0.1667, 0.3402], ["H", 0.3333, 0.5, 0.3402], ["H", 0.5, 0.8333, 0.3402], ["H", 0.5, 0.3333, 0.3402], ["H", 0.6667, 0.6667, 0.3402], ["H", 0.8333, 0.0, 0.3402], ["H", 0.6667, 0.1667, 0.3402], ["H", 0.8333, 0.5, 0.3402], ["H", 0.0, 0.8333, 0.3402], ["H", 0.0, 0.3333, 0.3402], ["Si", 0.0078, 0.4997, 0.9992], ["Si", 0.1645, 0.8299, 0.001], ["Si", 0.9945, 0.9909, 0.0009], ["Si", 0.1684, 0.3328, 0.0006], ["Si", 0.3371, 0.6714, 0.0018], ["Si", 0.331, 0.1633, 0.9996], ["Si", 0.4997, 0.5005, 0.9992], ["Si", 0.666, 0.8396, 0.0001], ["Si", 0.4963, 0.9984, 0.0003], ["Si", 0.6661, 0.3313, 0.9986], ["Si", 0.8349, 0.6622, 0.999], ["Si", 0.8403, 0.1686, 0.9997], ["C", 0.1678, 0.6663, 0.0144], ["C", 0.3315, 0.9993, 0.014], ["C", 0.1648, 0.1628, 0.0131], ["C", 0.3352, 0.5007, 0.0138], ["C", 0.5012, 0.8369, 0.0149], ["C", 0.4994, 0.3324, 0.0125], ["C", 0.6676, 0.668, 0.012], ["C", 0.834, 0.0008, 0.0143], ["C", 0.6679, 0.1657, 0.0122], ["C", 0.8349, 0.4959, 0.0124], ["C", 0.9979, 0.8276, 0.0143], ["C", 0.0033, 0.3337, 0.0141], ["Si", 0.1664, 0.6664, 0.0551], ["Si", 0.333, 0.0, 0.055], ["Si", 0.1663, 0.1659, 0.0546], ["Si", 0.3338, 0.5, 0.0549], ["Si", 0.5004, 0.8344, 0.0553], ["Si", 0.5, 0.3333, 0.0543], ["Si", 0.6669, 0.667, 0.0541], ["Si", 0.8333, 0.0003, 0.055], ["Si", 0.6671, 0.1667, 0.0542], ["Si", 0.8337, 0.4991, 0.0542], ["Si", 0.9992, 0.8319, 0.055], ["Si", 0.0004, 0.3335, 0.0549], ["C", 0.1667, 0.5, 0.0684], ["C", 0.3333, 0.8333, 0.0684], ["C", 0.1667, 1.0, 0.0684], ["C", 0.3333, 0.3333, 0.0684], ["C", 0.5, 0.6667, 0.0684], ["C", 0.5, 0.1667, 0.0684], ["C", 0.6667, 0.5, 0.0684], ["C", 0.8333, 0.8333, 0.0684], ["C", 0.6667, 1.0, 0.0684], ["C", 0.8333, 0.3333, 0.0684], ["C", 0.0, 0.6667, 0.0684], ["C", 0.0, 0.1667, 0.0684], ["Si", 0.1667, 0.5, 0.1096], ["Si", 0.3333, 0.8333, 0.1096], ["Si", 0.1667, 1.0, 0.1096], ["Si", 0.3333, 0.3333, 0.1096], ["Si", 0.5, 0.6667, 0.1096], ["Si", 0.5, 0.1667, 0.1096], ["Si", 0.6667, 0.5, 0.1096], ["Si", 0.8333, 0.8333, 0.1096], ["Si", 0.6667, 1.0, 0.1096], ["Si", 0.8333, 0.3333, 0.1096], ["Si", 0.0, 0.6667, 0.1096], ["Si", 0.0, 0.1667, 0.1096], ["C", 0.1667, 0.6667, 0.1233], ["C", 0.3333, 0.0, 0.1233], ["C", 0.1667, 0.1667, 0.1233], ["C", 0.3333, 0.5, 0.1233], ["C", 0.5, 0.8333, 0.1233], ["C", 0.5, 0.3333, 0.1233], ["C", 0.6667, 0.6667, 0.1233], ["C", 0.8333, 0.0, 0.1233], ["C", 0.6667, 0.1667, 0.1233], ["C", 0.8333, 0.5, 0.1233], ["C", 0.0, 0.8333, 0.1233], ["C", 0.0, 0.3333, 0.1233], ["Si", 0.1667, 0.6667, 0.1644], ["Si", 0.3333, 0.0, 0.1644], ["Si", 0.1667, 0.1667, 0.1644], ["Si", 0.3333, 0.5, 0.1644], ["Si", 0.5, 0.8333, 0.1644], ["Si", 0.5, 0.3333, 0.1644], ["Si", 0.6667, 0.6667, 0.1644], ["Si", 0.8333, 0.0, 0.1644], ["Si", 0.6667, 0.1667, 0.1644], ["Si", 0.8333, 0.5, 0.1644], ["Si", 0.0, 0.8333, 0.1644], ["Si", 0.0, 0.3333, 0.1644], ["C", 1.0, 0.5, 0.178], ["C", 0.1667, 0.8333, 0.178], ["C", 0.0, 0.0, 0.178], ["C", 0.1667, 0.3333, 0.178], ["C", 0.3333, 0.6667, 0.178], ["C", 0.3333, 0.1667, 0.178], ["C", 0.5, 0.5, 0.178], ["C", 0.6667, 0.8333, 0.178], ["C", 0.5, 1.0, 0.178], ["C", 0.6667, 0.3333, 0.178], ["C", 0.8333, 0.6667, 0.178], ["C", 0.8333, 0.1667, 0.178], ["Si", 1.0, 0.5, 0.2192], ["Si", 0.1667, 0.8333, 0.2192], ["Si", 0.0, 0.0, 0.2192], ["Si", 0.1667, 0.3333, 0.2192], ["Si", 0.3333, 0.6667, 0.2192], ["Si", 0.3333, 0.1667, 0.2192], ["Si", 0.5, 0.5, 0.2192], ["Si", 0.6667, 0.8333, 0.2192], ["Si", 0.5, 1.0, 0.2192], ["Si", 0.6667, 0.3333, 0.2192], ["Si", 0.8333, 0.6667, 0.2192], ["Si", 0.8333, 0.1667, 0.2192], ["C", 0.1667, 0.6667, 0.2329], ["C", 0.3333, 0.0, 0.2329], ["C", 0.1667, 0.1667, 0.2329], ["C", 0.3333, 0.5, 0.2329], ["C", 0.5, 0.8333, 0.2329], ["C", 0.5, 0.3333, 0.2329], ["C", 0.6667, 0.6667, 0.2329], ["C", 0.8333, 0.0, 0.2329], ["C", 0.6667, 0.1667, 0.2329], ["C", 0.8333, 0.5, 0.2329], ["C", 0.0, 0.8333, 0.2329], ["C", 0.0, 0.3333, 0.2329], ["H", 0.1667, 0.6667, 0.2562], ["H", 0.3333, 0.0, 0.2562], ["H", 0.1667, 0.1667, 0.2562], ["H", 0.3333, 0.5, 0.2562], ["H", 0.5, 0.8333, 0.2562], ["H", 0.5, 0.3333, 0.2562], ["H", 0.6667, 0.6667, 0.2562], ["H", 0.8333, 0.0, 0.2562], ["H", 0.6667, 0.1667, 0.2562], ["H", 0.8333, 0.5, 0.2562], ["H", 0.0, 0.8333, 0.2562], ["H", 0.0, 0.3333, 0.2562], ["O", 0.3501, 0.66, 0.6342], ["O", 0.1808, 0.3637, 0.6944], ["O", 0.0337, 0.8543, 0.7882], ["La", 0.7189, 0.7348, 0.9323], ["Zr", 0.0144, 0.666, 0.6591], ["La", 0.9585, 0.3138, 0.6671], ["Zr", 0.8633, 0.9595, 0.8688], ["O", 0.1109, 0.591, 0.683], ["O", 0.054, 0.0012, 0.8471], ["O", 0.6858, 0.8141, 0.8461], ["O", 0.3559, 0.0359, 0.8485], ["O", 0.3272, 0.0946, 0.7252], ["O", 0.6555, 0.3294, 0.9621], ["O", 0.6794, 0.2985, 0.8443], ["O", 0.947, 0.621, 0.7484], ["O", 0.3308, 0.1582, 0.9629], ["La", 0.5382, 0.8693, 0.6634], ["La", 0.4414, 0.7529, 0.8685], ["O", 0.0273, 0.5018, 0.9638], ["O", 0.4805, 0.997, 0.9643], ["O", 0.1664, 0.9957, 0.9111], ["La", 0.6372, 0.9203, 0.8001], ["O", 0.8347, 0.6498, 0.9634], ["La", 0.9293, 0.3541, 0.8591], ["O", 0.4816, 0.1522, 0.9125], ["La", 0.0836, 0.8892, 0.7339], ["Zr", 0.3332, 0.4858, 0.6635], ["O", 0.6325, 0.6994, 0.7863], ["La", 0.8741, 0.906, 0.6667], ["O", 0.6032, 0.924, 0.7476], ["Zr", 0.817, 0.6773, 0.7769], ["O", 0.4865, 0.0552, 0.7873], ["O", 0.4948, 0.4948, 0.9625], ["O", 0.8358, 0.8204, 0.7422], ["La", 0.3113, 0.0382, 0.665], ["O", 0.6571, 0.4885, 0.7534], ["Zr", 0.6435, 0.4977, 0.6614], ["O", 0.6617, 0.8587, 0.965], ["O", 0.6613, 0.3567, 0.633], ["La", 0.3069, 0.3002, 0.7312], ["O", 0.6162, 0.0059, 0.8703], ["O", 0.3904, 0.7568, 0.8166], ["La", 0.6787, 0.0666, 0.9316], ["O", 0.455, 0.9732, 0.696], ["Zr", 0.7973, 0.4374, 0.7284], ["La", 0.1124, 0.8391, 0.8742], ["La", 0.1923, 0.5863, 0.7272], ["O", 0.8285, 0.1577, 0.632], ["O", 0.0262, 0.0117, 0.6309], ["La", 0.8689, 0.4886, 0.9297], ["O", 0.0599, 0.8476, 0.684], ["O", 0.873, 0.7836, 0.885], ["O", 0.1658, 0.8235, 0.6322], ["O", 0.3401, 0.188, 0.6309], ["La", 0.2841, 0.5329, 0.9333], ["O", 0.7911, 0.2768, 0.8999], ["O", 0.6879, 0.8396, 0.631], ["O", 0.9666, 0.5694, 0.8778], ["O", 0.4863, 0.4177, 0.8375], ["Zr", 0.5443, 0.1407, 0.8705], ["O", 0.2415, 0.467, 0.8498], ["Zr", 0.4723, 0.0222, 0.7379], ["O", 0.4986, 0.5078, 0.6318], ["La", 0.0636, 0.1354, 0.9329], ["La", 0.2714, 0.8757, 0.8019], ["O", 0.6496, 0.4772, 0.9091], ["O", 0.99, 0.501, 0.6313], ["O", 0.9776, 0.968, 0.9659], ["La", 0.7143, 0.5639, 0.8584], ["O", 0.9461, 0.3709, 0.726], ["O", 0.4972, 0.6622, 0.9059], ["O", 0.1748, 0.3347, 0.965], ["La", 0.3878, 0.5252, 0.8038], ["La", 0.2571, 0.2702, 0.8639], ["O", 0.3491, 0.6856, 0.9668], ["O", 0.8109, 0.4948, 0.686], ["O", 0.8707, 0.1104, 0.7949], ["O", 0.0764, 0.115, 0.7459], ["O", 0.8571, 0.1757, 0.9641], ["Zr", 0.3052, 0.9606, 0.9363], ["O", 0.6572, 0.2278, 0.7416], ["O", 0.4024, 0.6526, 0.6937], ["O", 0.836, 0.6642, 0.6337], ["La", 0.8535, 0.1212, 0.7382], ["O", 0.3167, 0.3258, 0.9121], ["O", 0.8116, 0.0614, 0.6909], ["Zr", 0.4875, 0.3336, 0.9347], ["O", 0.4556, 0.3994, 0.6854], ["O", 0.3046, 0.8271, 0.9037], ["La", 0.0727, 0.0897, 0.7972], ["O", 0.0021, 0.1902, 0.8741], ["O", 0.1668, 0.8315, 0.9654], ["La", 0.5892, 0.692, 0.73], ["O", 0.1688, 0.3546, 0.6335], ["O", 0.7846, 0.5484, 0.8111], ["O", 0.2766, 0.8339, 0.7519], ["O", 0.3479, 0.5263, 0.7531], ["O", 0.4771, 0.0003, 0.6328], ["La", 0.5645, 0.3082, 0.7974], ["O", 0.6846, 0.6824, 0.6836], ["O", 0.3203, 0.2747, 0.7884], ["O", 0.82, 0.9744, 0.9113]]}, "structure_after_r2scan": {"lattice_angstrom": [[9.228, 5.328, 0.0], [-9.228, 5.328, 0.0], [0.0, 0.0, 45.95]], "sites_fractional": [["Si", 0.9978, 0.4982, 0.5953], ["Si", 0.1672, 0.8316, 0.5958], ["Si", 0.0066, 0.0041, 0.5957], ["Si", 0.1656, 0.3355, 0.5969], ["Si", 0.3367, 0.665, 0.5979], ["Si", 0.3341, 0.1727, 0.5959], ["Si", 0.4994, 0.5007, 0.5951], ["Si", 0.6726, 0.8359, 0.5955], ["Si", 0.4964, 0.0013, 0.5969], ["Si", 0.6653, 0.3354, 0.5971], ["Si", 0.8337, 0.6661, 0.5963], ["Si", 0.8313, 0.1637, 0.5965], ["C", 0.1691, 0.6654, 0.5834], ["C", 0.3311, 0.0013, 0.5829], ["C", 0.1685, 0.1718, 0.5823], ["C", 0.3331, 0.5001, 0.5827], ["C", 0.5014, 0.8347, 0.5839], ["C", 0.5014, 0.3358, 0.5821], ["C", 0.6679, 0.6666, 0.5827], ["C", 0.8372, 0.0014, 0.5821], ["C", 0.6649, 0.1673, 0.5837], ["C", 0.8327, 0.5003, 0.5825], ["C", 0.0004, 0.8323, 0.5829], ["C", 0.9985, 0.3323, 0.5829], ["Si", 0.1675, 0.6663, 0.5419], ["Si", 0.3328, 0.0002, 0.5417], ["Si", 0.167, 0.1681, 0.5415], ["Si", 0.3329, 0.4998, 0.5416], ["Si", 0.5, 0.8335, 0.5421], ["Si", 0.5003, 0.3337, 0.5414], ["Si", 0.6671, 0.6664, 0.5415], ["Si", 0.8342, 0.0004, 0.5415], ["Si", 0.6661, 0.1668, 0.5421], ["Si", 0.8328, 0.4999, 0.5416], ["Si", 0.9997, 0.8328, 0.5417], ["Si", 0.9997, 0.3327, 0.5417], ["C", 0.1667, 0.5, 0.528], ["C", 0.3333, 0.8333, 0.528], ["C", 0.1667, 1.0, 0.528], ["C", 0.3333, 0.3333, 0.528], ["C", 0.5, 0.6667, 0.528], ["C", 0.5, 0.1667, 0.528], ["C", 0.6667, 0.5, 0.528], ["C", 0.8333, 0.8333, 0.528], ["C", 0.6667, 1.0, 0.528], ["C", 0.8333, 0.3333, 0.528], ["C", 0.0, 0.6667, 0.528], ["C", 0.0, 0.1667, 0.528], ["Si", 0.1667, 0.5, 0.4868], ["Si", 0.3333, 0.8333, 0.4868], ["Si", 0.1667, 1.0, 0.4868], ["Si", 0.3333, 0.3333, 0.4868], ["Si", 0.5, 0.6667, 0.4868], ["Si", 0.5, 0.1667, 0.4868], ["Si", 0.6667, 0.5, 0.4868], ["Si", 0.8333, 0.8333, 0.4868], ["Si", 0.6667, 1.0, 0.4868], ["Si", 0.8333, 0.3333, 0.4868], ["Si", 0.0, 0.6667, 0.4868], ["Si", 0.0, 0.1667, 0.4868], ["C", 0.1667, 0.6667, 0.4731], ["C", 0.3333, 0.0, 0.4731], ["C", 0.1667, 0.1667, 0.4731], ["C", 0.3333, 0.5, 0.4731], ["C", 0.5, 0.8333, 0.4731], ["C", 0.5, 0.3333, 0.4731], ["C", 0.6667, 0.6667, 0.4731], ["C", 0.8333, 0.0, 0.4731], ["C", 0.6667, 0.1667, 0.4731], ["C", 0.8333, 0.5, 0.4731], ["C", 0.0, 0.8333, 0.4731], ["C", 0.0, 0.3333, 0.4731], ["Si", 0.1667, 0.6667, 0.432], ["Si", 0.3333, 0.0, 0.432], ["Si", 0.1667, 0.1667, 0.432], ["Si", 0.3333, 0.5, 0.432], ["Si", 0.5, 0.8333, 0.432], ["Si", 0.5, 0.3333, 0.432], ["Si", 0.6667, 0.6667, 0.432], ["Si", 0.8333, 0.0, 0.432], ["Si", 0.6667, 0.1667, 0.432], ["Si", 0.8333, 0.5, 0.432], ["Si", 0.0, 0.8333, 0.432], ["Si", 0.0, 0.3333, 0.432], ["C", 1.0, 0.5, 0.4184], ["C", 0.1667, 0.8333, 0.4184], ["C", 0.0, 0.0, 0.4184], ["C", 0.1667, 0.3333, 0.4184], ["C", 0.3333, 0.6667, 0.4184], ["C", 0.3333, 0.1667, 0.4184], ["C", 0.5, 0.5, 0.4184], ["C", 0.6667, 0.8333, 0.4184], ["C", 0.5, 1.0, 0.4184], ["C", 0.6667, 0.3333, 0.4184], ["C", 0.8333, 0.6667, 0.4184], ["C", 0.8333, 0.1667, 0.4184], ["Si", 1.0, 0.5, 0.3772], ["Si", 0.1667, 0.8333, 0.3772], ["Si", 0.0, 0.0, 0.3772], ["Si", 0.1667, 0.3333, 0.3772], ["Si", 0.3333, 0.6667, 0.3772], ["Si", 0.3333, 0.1667, 0.3772], ["Si", 0.5, 0.5, 0.3772], ["Si", 0.6667, 0.8333, 0.3772], ["Si", 0.5, 1.0, 0.3772], ["Si", 0.6667, 0.3333, 0.3772], ["Si", 0.8333, 0.6667, 0.3772], ["Si", 0.8333, 0.1667, 0.3772], ["C", 0.1667, 0.6667, 0.3635], ["C", 0.3333, 0.0, 0.3635], ["C", 0.1667, 0.1667, 0.3635], ["C", 0.3333, 0.5, 0.3635], ["C", 0.5, 0.8333, 0.3635], ["C", 0.5, 0.3333, 0.3635], ["C", 0.6667, 0.6667, 0.3635], ["C", 0.8333, 0.0, 0.3635], ["C", 0.6667, 0.1667, 0.3635], ["C", 0.8333, 0.5, 0.3635], ["C", 0.0, 0.8333, 0.3635], ["C", 0.0, 0.3333, 0.3635], ["H", 0.1667, 0.6667, 0.3402], ["H", 0.3333, 0.0, 0.3402], ["H", 0.1667, 0.1667, 0.3402], ["H", 0.3333, 0.5, 0.3402], ["H", 0.5, 0.8333, 0.3402], ["H", 0.5, 0.3333, 0.3402], ["H", 0.6667, 0.6667, 0.3402], ["H", 0.8333, 0.0, 0.3402], ["H", 0.6667, 0.1667, 0.3402], ["H", 0.8333, 0.5, 0.3402], ["H", 0.0, 0.8333, 0.3402], ["H", 0.0, 0.3333, 0.3402], ["Si", 0.0061, 0.4997, 0.9995], ["Si", 0.1624, 0.829, 0.0013], ["Si", 0.9937, 0.9908, 0.0011], ["Si", 0.167, 0.3333, 0.0009], ["Si", 0.3358, 0.67, 0.0019], ["Si", 0.3289, 0.1627, 0.9998], ["Si", 0.4985, 0.5004, 0.9995], ["Si", 0.6646, 0.8395, 0.0003], ["Si", 0.4933, 0.9967, 1.0], ["Si", 0.6649, 0.3306, 0.9981], ["Si", 0.8328, 0.6635, 0.999], ["Si", 0.8401, 0.1673, 0.0001], ["C", 0.1669, 0.666, 0.0144], ["C", 0.3298, 0.9986, 0.0139], ["C", 0.1638, 0.1633, 0.0132], ["C", 0.3342, 0.5002, 0.014], ["C", 0.4994, 0.8361, 0.0149], ["C", 0.4984, 0.3318, 0.0123], ["C", 0.6661, 0.668, 0.0122], ["C", 0.8329, 0.9997, 0.0146], ["C", 0.6664, 0.1646, 0.0117], ["C", 0.8334, 0.4964, 0.0121], ["C", 0.9967, 0.8274, 0.0145], ["C", 0.0018, 0.3338, 0.0143], ["Si", 0.1663, 0.6663, 0.0551], ["Si", 0.3327, 0.9998, 0.0549], ["Si", 0.1661, 0.1659, 0.0546], ["Si", 0.3337, 0.5, 0.0549], ["Si", 0.5001, 0.8343, 0.0552], ["Si", 0.4998, 0.333, 0.0542], ["Si", 0.6666, 0.6671, 0.0541], ["Si", 0.8331, 1.0, 0.055], ["Si", 0.6667, 0.1663, 0.054], ["Si", 0.8334, 0.4991, 0.054], ["Si", 0.999, 0.8318, 0.0551], ["Si", 0.0002, 0.3335, 0.0549], ["C", 0.1667, 0.5, 0.0684], ["C", 0.3333, 0.8333, 0.0684], ["C", 0.1667, 1.0, 0.0684], ["C", 0.3333, 0.3333, 0.0684], ["C", 0.5, 0.6667, 0.0684], ["C", 0.5, 0.1667, 0.0684], ["C", 0.6667, 0.5, 0.0684], ["C", 0.8333, 0.8333, 0.0684], ["C", 0.6667, 1.0, 0.0684], ["C", 0.8333, 0.3333, 0.0684], ["C", 0.0, 0.6667, 0.0684], ["C", 0.0, 0.1667, 0.0684], ["Si", 0.1667, 0.5, 0.1096], ["Si", 0.3333, 0.8333, 0.1096], ["Si", 0.1667, 1.0, 0.1096], ["Si", 0.3333, 0.3333, 0.1096], ["Si", 0.5, 0.6667, 0.1096], ["Si", 0.5, 0.1667, 0.1096], ["Si", 0.6667, 0.5, 0.1096], ["Si", 0.8333, 0.8333, 0.1096], ["Si", 0.6667, 1.0, 0.1096], ["Si", 0.8333, 0.3333, 0.1096], ["Si", 0.0, 0.6667, 0.1096], ["Si", 0.0, 0.1667, 0.1096], ["C", 0.1667, 0.6667, 0.1233], ["C", 0.3333, 0.0, 0.1233], ["C", 0.1667, 0.1667, 0.1233], ["C", 0.3333, 0.5, 0.1233], ["C", 0.5, 0.8333, 0.1233], ["C", 0.5, 0.3333, 0.1233], ["C", 0.6667, 0.6667, 0.1233], ["C", 0.8333, 0.0, 0.1233], ["C", 0.6667, 0.1667, 0.1233], ["C", 0.8333, 0.5, 0.1233], ["C", 0.0, 0.8333, 0.1233], ["C", 0.0, 0.3333, 0.1233], ["Si", 0.1667, 0.6667, 0.1644], ["Si", 0.3333, 0.0, 0.1644], ["Si", 0.1667, 0.1667, 0.1644], ["Si", 0.3333, 0.5, 0.1644], ["Si", 0.5, 0.8333, 0.1644], ["Si", 0.5, 0.3333, 0.1644], ["Si", 0.6667, 0.6667, 0.1644], ["Si", 0.8333, 0.0, 0.1644], ["Si", 0.6667, 0.1667, 0.1644], ["Si", 0.8333, 0.5, 0.1644], ["Si", 0.0, 0.8333, 0.1644], ["Si", 0.0, 0.3333, 0.1644], ["C", 1.0, 0.5, 0.178], ["C", 0.1667, 0.8333, 0.178], ["C", 0.0, 0.0, 0.178], ["C", 0.1667, 0.3333, 0.178], ["C", 0.3333, 0.6667, 0.178], ["C", 0.3333, 0.1667, 0.178], ["C", 0.5, 0.5, 0.178], ["C", 0.6667, 0.8333, 0.178], ["C", 0.5, 1.0, 0.178], ["C", 0.6667, 0.3333, 0.178], ["C", 0.8333, 0.6667, 0.178], ["C", 0.8333, 0.1667, 0.178], ["Si", 1.0, 0.5, 0.2192], ["Si", 0.1667, 0.8333, 0.2192], ["Si", 0.0, 0.0, 0.2192], ["Si", 0.1667, 0.3333, 0.2192], ["Si", 0.3333, 0.6667, 0.2192], ["Si", 0.3333, 0.1667, 0.2192], ["Si", 0.5, 0.5, 0.2192], ["Si", 0.6667, 0.8333, 0.2192], ["Si", 0.5, 1.0, 0.2192], ["Si", 0.6667, 0.3333, 0.2192], ["Si", 0.8333, 0.6667, 0.2192], ["Si", 0.8333, 0.1667, 0.2192], ["C", 0.1667, 0.6667, 0.2329], ["C", 0.3333, 0.0, 0.2329], ["C", 0.1667, 0.1667, 0.2329], ["C", 0.3333, 0.5, 0.2329], ["C", 0.5, 0.8333, 0.2329], ["C", 0.5, 0.3333, 0.2329], ["C", 0.6667, 0.6667, 0.2329], ["C", 0.8333, 0.0, 0.2329], ["C", 0.6667, 0.1667, 0.2329], ["C", 0.8333, 0.5, 0.2329], ["C", 0.0, 0.8333, 0.2329], ["C", 0.0, 0.3333, 0.2329], ["H", 0.1667, 0.6667, 0.2562], ["H", 0.3333, 0.0, 0.2562], ["H", 0.1667, 0.1667, 0.2562], ["H", 0.3333, 0.5, 0.2562], ["H", 0.5, 0.8333, 0.2562], ["H", 0.5, 0.3333, 0.2562], ["H", 0.6667, 0.6667, 0.2562], ["H", 0.8333, 0.0, 0.2562], ["H", 0.6667, 0.1667, 0.2562], ["H", 0.8333, 0.5, 0.2562], ["H", 0.0, 0.8333, 0.2562], ["H", 0.0, 0.3333, 0.2562], ["O", 0.3492, 0.656, 0.6339], ["O", 0.1796, 0.3586, 0.6936], ["O", 0.0301, 0.846, 0.7883], ["La", 0.698, 0.7238, 0.9324], ["Zr", 0.0127, 0.6617, 0.6586], ["La", 0.9547, 0.3081, 0.6668], ["Zr", 0.8628, 0.9508, 0.8706], ["O", 0.1067, 0.587, 0.6833], ["O", 0.05, 0.9925, 0.8469], ["O", 0.6854, 0.8557, 0.8463], ["O", 0.3416, 0.9873, 0.8481], ["O", 0.3208, 0.0786, 0.7241], ["O", 0.6545, 0.3274, 0.9616], ["O", 0.6743, 0.2796, 0.8448], ["O", 0.9447, 0.6086, 0.7487], ["O", 0.3263, 0.156, 0.963], ["La", 0.537, 0.8629, 0.6633], ["La", 0.4488, 0.7785, 0.87], ["O", 0.0259, 0.5032, 0.9639], ["O", 0.4725, 0.9943, 0.9639], ["O", 0.1555, 0.9919, 0.9099], ["La", 0.6292, 0.9024, 0.7981], ["O", 0.8287, 0.6528, 0.9633], ["La", 0.9219, 0.3308, 0.8602], ["O", 0.4683, 0.1528, 0.9116], ["La", 0.0802, 0.879, 0.734], ["Zr", 0.3318, 0.4797, 0.6626], ["O", 0.6324, 0.6867, 0.7879], ["La", 0.8744, 0.9004, 0.6655], ["O", 0.597, 0.9097, 0.7452], ["Zr", 0.8153, 0.6684, 0.777], ["O", 0.4768, 0.0324, 0.787], ["O", 0.4948, 0.4959, 0.9628], ["O", 0.8315, 0.8098, 0.7424], ["La", 0.3126, 0.0338, 0.664], ["O", 0.6549, 0.4842, 0.7518], ["Zr", 0.6419, 0.4906, 0.6605], ["O", 0.6586, 0.8584, 0.9652], ["O", 0.6611, 0.3522, 0.6326], ["La", 0.3059, 0.2879, 0.7301], ["O", 0.6048, 0.021, 0.8793], ["O", 0.3767, 0.7248, 0.8185], ["La", 0.6776, 0.0747, 0.9332], ["O", 0.4694, 0.9849, 0.6946], ["Zr", 0.7947, 0.4284, 0.7281], ["La", 0.1003, 0.8222, 0.8746], ["La", 0.1883, 0.5714, 0.7267], ["O", 0.8282, 0.1557, 0.6317], ["O", 0.0278, 0.0102, 0.6306], ["La", 0.8679, 0.4949, 0.9306], ["O", 0.0587, 0.8438, 0.6839], ["O", 0.8534, 0.7633, 0.8834], ["O", 0.1639, 0.8195, 0.6321], ["O", 0.34, 0.1875, 0.631], ["La", 0.2629, 0.5332, 0.9333], ["O", 0.8341, 0.2929, 0.9057], ["O", 0.6875, 0.8378, 0.6308], ["O", 0.9599, 0.5594, 0.8735], ["O", 0.4712, 0.3861, 0.8397], ["Zr", 0.5168, 0.1327, 0.8698], ["O", 0.1682, 0.3511, 0.8318], ["Zr", 0.4687, 0.0104, 0.7371], ["O", 0.4983, 0.5049, 0.6315], ["La", 0.0514, 0.1362, 0.9342], ["La", 0.2604, 0.8461, 0.8005], ["O", 0.6418, 0.4691, 0.909], ["O", 0.9895, 0.4985, 0.6311], ["O", 0.9797, 0.968, 0.9662], ["La", 0.7103, 0.5342, 0.8584], ["O", 0.9385, 0.3569, 0.7253], ["O", 0.4755, 0.6526, 0.9039], ["O", 0.1745, 0.3378, 0.9653], ["La", 0.3783, 0.4956, 0.8037], ["La", 0.2399, 0.2373, 0.8652], ["O", 0.3486, 0.6825, 0.9668], ["O", 0.8054, 0.4824, 0.6857], ["O", 0.8617, 0.0882, 0.7915], ["O", 0.075, 0.1079, 0.7455], ["O", 0.8617, 0.1728, 0.9647], ["Zr", 0.293, 0.9576, 0.9366], ["O", 0.6485, 0.2211, 0.7438], ["O", 0.4002, 0.6452, 0.6932], ["O", 0.8344, 0.6603, 0.6335], ["La", 0.8513, 0.1074, 0.7378], ["O", 0.3062, 0.325, 0.9127], ["O", 0.8148, 0.0555, 0.69], ["Zr", 0.4761, 0.3326, 0.9352], ["O", 0.4545, 0.3936, 0.6849], ["O", 0.2827, 0.8119, 0.9056], ["La", 0.0765, 0.0963, 0.7976], ["O", 0.0012, 0.1751, 0.8793], ["O", 0.1597, 0.8279, 0.9656], ["La", 0.5863, 0.6749, 0.7291], ["O", 0.1669, 0.3512, 0.6331], ["O", 0.7748, 0.5274, 0.8095], ["O", 0.2732, 0.8183, 0.7501], ["O", 0.3422, 0.5099, 0.7531], ["O", 0.4772, 0.9954, 0.6325], ["La", 0.5668, 0.2909, 0.794], ["O", 0.6833, 0.6766, 0.683], ["O", 0.336, 0.2594, 0.7838], ["O", 0.8033, 0.9595, 0.9118]]}, "definitions": "The barrier for holes is the channel's valence edge less the insulator's, and that for electrons is the insulator's conduction edge less the channel's. By our own rule, the glass's valence edge passes over one filled level for every 20 anions, which in oxides usually puts it 0.2 to 0.7 eV under the highest, and with nitrogen can put it further. Its conduction edge passes over up to as many empty levels that are spread over fewer than ten atoms.", "notes_on_the_results": {"caveats": ["Half or more of this design's stacks partly crystallised, so its mean barriers aren't those of a wholly amorphous insulator."]}, "run_times": ["r²SCAN and HSE06 on the channel's crystal (8 atoms): 8 s on 16 vCPUs (Intel Xeon).", "melt, quench and vibrations of the glass with PET-MAD, 6 runs (98 atoms): 1,840 to 1,894 s each on 4 vCPUs (AMD EPYC).", "r²SCAN relaxation of the glass in the DFT code, 6 runs (98 atoms): 285 to 915 s each on 16 vCPUs (AMD EPYC, Intel Xeon).", "levels of the glass in the DFT code, once with HSE06 and twice with dielectric-dependent PBE0, 6 runs (98 atoms): 290 to 583 s each on 16 vCPUs (AMD EPYC).", "melt and quench of the insulator on the channel with PET-MAD, 10 runs (270 atoms): 706 to 1,372 s each on 16 vCPUs (AMD EPYC, Intel Xeon).", "r²SCAN relaxation of the stack in the DFT code, 10 runs (366 atoms): 257 to 674 s each on 16 vCPUs (Intel Xeon)."]}